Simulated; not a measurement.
{"formula": "FeNi2Pt", "space_group": "P4/mmm", "property": "orbital make-up of the electronic states", "method": {"name": "r²SCAN, with Löwdin's projections of the states", "program": "our DFT code", "known_error": "In our tests on 61 crystals, our DFT code and VASP agreed within 0.05 eV on a centre and 1 point on a share nine times in ten, but another choice of orbitals often changes a share by 10 to 60% of itself, and typically moves a centre by 0.1 eV, or by 0.3 for an early metal's d and 0.7 for a metal's p."}, "notes": ["Our DFT code projects the states on free atoms' orbitals, made orthogonal by Löwdin's method, and our own script averages over energy, so counts and shares are approximate.", "A shell's centre is the mean energy of the middle 80% of its filled states, over all its element's atoms, and its marks are the means around their 10% and 90% points. Its count includes its share of the bonds, so a formally empty shell has one too.", "Energies are from the Fermi level, and states are counted down to −12 eV. A shell may have gaps between its marks, so its centre is a mean and needn't be a level. Weight in a distant band can pull a mark far out, and the centre too.", "Densities of states are of both spins, and are converged to about 5%, except beside narrow peaks and in dips. Those at the Fermi level are averaged over about 0.1 eV, so beside a steep edge they take in its tail.", "The rest of the states lies in shells that aren't named, such as most elements' outer s, or in no orbital, as between the atoms. Most metals' empty p shells aren't projected on, so their neighbours' counts and shares take in part of that weight.", "These states are calculated without spin–orbit coupling, which would split Pt 5d.", "The remaining notes are on the crystal's structure and ground state.", "r²SCAN can give a metal moments that are too large, or that the real one lacks, and can choose the wrong order."], "values": {"filled_shells": {"Fe 3d": {"electrons_per_atom": 6.5, "centre_eV": -3.93, "lower_mark_eV": -5.9, "upper_mark_eV": -1.5}, "Ni 3d": {"electrons_per_atom": 8.8, "centre_eV": -2.31, "lower_mark_eV": -4.5, "upper_mark_eV": -1.0}, "Pt 5d": {"electrons_per_atom": 9.1, "centre_eV": -4.16, "lower_mark_eV": -6.1, "upper_mark_eV": -1.4}}, "states_at_the_fermi_level_per_eV_per_atom": 0.55, "mean_states_per_eV_per_atom_in_ranges_from_the_fermi_level": {"−1.5 to 0 eV": 1.09, "−0.3 to 0 eV": 0.47, "0 to 0.3 eV": 0.64, "0 to 1.5 eV": 0.96}, "shares_at_the_fermi_level_percent": {"Ni 3d": 58, "Fe 3d": 16, "Pt 5d": 11, "the rest": 15}, "states_at_the_fermi_level_per_eV_per_atom_of_its_element": {"Fe 3d": 0.36, "Ni 3d": 0.63, "Pt 5d": 0.24}}, "structure": {"cell": {"a": 3.66, "c": 3.66}, "sites": [["Fe", "1a", 0, 0, 0], ["Ni", "2e", 0, 0.5, 0.5], ["Pt", "1c", 0.5, 0.5, 0]], "relaxed_in": "r²SCAN", "starting_structure": "a calculated one from the Alexandria database"}, "ground_state": {"method": "r²SCAN", "program": "our DFT code", "energy_above_hull_meV_per_atom": 0, "magnetic_order": "ferromagnetic"}, "notes_on_the_results": {"notes": ["Within 1.5 eV of the Fermi level the density of states, per eV and atom and averaged over about 0.1 eV, is highest (2.12) at −1.45 eV. Within 1.5 eV of the Fermi level it is lowest (0.38) at −0.45 eV."]}, "run_times": {"this_property": ["Our DFT code, r²SCAN single point with density of states (4 atoms, 10×10×10 k-mesh, 18×18×18 k-mesh for the density of states, spin-polarised): 78 s on 4 vCPUs (AMD EPYC)."]}}